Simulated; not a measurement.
{"formula": "Ti6VRh5", "space_group": "Immm", "property": "electric field gradients and quadrupole couplings", "method": {"name": "r²SCAN", "program": "dft", "known_error": "In our tests on 74 crystals, 83 quadrupole couplings of various elements lay typically 10% from the measured ones, and within 25% four times in five, though small ones can be far off."}, "notes": ["The gradients are for atoms at rest. Vzz is the tensor's principal value of largest size. A coupling is the size of eQVzz/h, for the isotope's tabulated quadrupole moment Q (Stone, IAEA, INDC(NDS)-0833, 2021). A site's number counts its element's sites in the structure's order."], "caution": "Some of these results are doubtful; see the notes after them.", "values": {"sites": {"Ti1": {"Vzz_1e21_V_per_m2": -0.74, "asymmetry": 0.84, "isotope": "49Ti", "quadrupole_coupling_size_MHz": 4.4, "highest_NQR_line_MHz": 0.871}, "Ti2": {"Vzz_1e21_V_per_m2": 0.48, "asymmetry": 0.82, "isotope": "49Ti", "quadrupole_coupling_size_MHz": 2.85, "highest_NQR_line_MHz": 0.566}, "V": {"Vzz_1e21_V_per_m2": 0.22, "asymmetry": 0.39, "Vzz_axis": "along b", "isotope": "51V", "quadrupole_coupling_size_MHz": 0.274, "highest_NQR_line_MHz": 0.058}, "Rh1": {"Vzz_1e21_V_per_m2": -5.12, "asymmetry": 0.26}, "Rh2": {"Vzz_1e21_V_per_m2": 3.78, "asymmetry": 0.19}, "Rh3": {"Vzz_1e21_V_per_m2": 1.2, "asymmetry": 0.4}}}, "structure": {"cell": {"a": 4.309, "b": 6.308, "c": 12.904}, "sites": [["Ti", "4g", 0, 0.2437, 0], ["Ti", "8l", 0, 0.2548, 0.3359], ["V", "2b", 0, 0.5, 0.5], ["Rh", "2c", 0.5, 0.5, 0], ["Rh", "4i", 0, 0, 0.1692], ["Rh", "4j", 0.5, 0, 0.3337]], "relaxed_in": "r²SCAN", "starting_structure": "a guess, made by putting other elements into a known structure and scaling its cell"}, "ground_state": {"method": "r²SCAN", "program": "dft", "energy_above_hull_meV_per_atom": 0, "magnetic_order": "none"}, "notes_on_the_results": {"notes": ["At V, a coarser mesh of k-points changes the gradient by 18%.", "By Löwdin's projections, V's d orbitals hold 4.19 electrons, and dxy + dx²−y² − (dxz + dyz)/2 − dz² is −0.02, with z along the axis of Vzz. These counts move charge from anions to cations, so they compare only between sites with like neighbours, and to about 0.03 electron. A positive imbalance makes Vzz more positive, but uneven p orbitals, which aren't counted, often outweigh it.", "At Ti1, Ti2, Rh1, Rh2 and Rh3, a coarser mesh of k-points may change the gradient by up to a quarter, or by 0.04 × 10²¹ V/m² where it is small.", "Where the asymmetry is near 1, Vzz's sign and axis say little."]}, "run_times": {"this_property": ["r²SCAN single point with electric field gradients (12 atoms, 1,080 k-points): 27 s on 16 vCPUs (Intel Xeon).", "r²SCAN single point with electric field gradients (12 atoms, 480 k-points): 32 s on 4 vCPUs (Intel Xeon).", "r²SCAN single point (12 atoms, 480 k-points): 59 s on 4 vCPUs (Intel Xeon).", "Together these used 13 vCPU-minutes."]}}